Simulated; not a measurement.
{"formula": "SrMg2Ag4Zn", "space_group": "R-3m", "property": "optical response and colour of a metal", "method": {"name": "r²SCAN", "program": "dft", "known_error": "In our tests on 21 metals, its reflectance near 633 nm missed the measured one by 4 percentage points in the median, but by 19 to 28 in copper, TiN and AuAl₂, and in an earlier test by 38 in VN."}, "notes": ["The spectrum is that of independent particles, without local fields or spin–orbit coupling. The free electrons' damping isn't calculated, but taken as 0.1 eV. The transitions between bands are smeared by 0.1 eV, and their lifetimes, which would smooth peaks and dips, are left out.", "A reflectance is a flat surface's at normal incidence, and the colour is that of its mirror reflection in daylight. They and ε are means over polarisations. The film is free-standing and has that mean ε, and the sunlight is AM1.5G. The sphere is far smaller than the wavelength, and a value for a range is a mean over photon energy. The dip is the lowest clear local minimum from 390 to 750 nm, and its place is only rough.", "r²SCAN puts the filled d bands of Ag too high, so any transitions from them begin too low, in a true metal by some tenths of an eV.", "The lowest plasmon is taken as the first energy at which ε₁ rises through zero with an ε₂ under 2, or under 5 if that zero is sharp. The strongest peak of energy loss can lie far higher. Over 8 eV ε₁ often grazes zero, so the plasmon can be many eV wide, and another zero could have counted. Its energy hasn't been tested against measurement."], "structure": {"cell": {"a": 4.622, "c": 27.744}, "sites": [["Sr", "3a", 0, 0, 0], ["Mg", "6c", 0, 0, 0.2343], ["Ag", "6c", 0, 0, 0.132], ["Ag", "6c", 0, 0, 0.407], ["Zn", "3b", 0, 0, 0.5]], "relaxed_in": "r²SCAN", "starting_structure": "a calculated one from the Alexandria database"}, "values": {"unscreened_plasma_energy_of_free_electrons_eV": 5.98, "least_unscreened_plasma_energy_over_polarisations_eV": 4.79, "polarisation_of_plasmon_and_onset": "across c", "lowest_plasmon_eV": 8.09, "interband_onset_eV": null, "reflectance_percent": {"450 nm": 72, "550 nm": 64, "633 nm": 79, "650 nm": 80}, "permittivity_at_633_nm": {"ε1": -15, "ε2": 14}, "dip_in_reflectance": {"wavelength_nm": 530, "reflectance_percent": 62}, "interband_ε2": {"0.5 eV": 53, "0.75 eV": 47, "1 eV": 31, "1.25 eV": 23, "1.5 eV": 16, "2 eV": 12, "3 eV": 5.7, "5 eV": 2.9}, "plasmonic_quality_−ε1/ε2_at_633_nm": 1.1, "colour_CIELAB": {"L*": 86, "a*": 10, "b*": -2, "C*": 10}, "sunlight_absorbed_by_an_opaque_piece_percent": 22, "daylight_through_a_10_nm_film_percent": 33, "width_of_hyperbolic_range_eV": 0.0, "absorption_of_a_small_sphere_in_water_um2_per_um3": {"400 to 700 nm": 19, "700 to 1350 nm": 2.6}, "mean_interband_ε2_from_800_to_2500_nm": 32}, "ground_state": {"method": "r²SCAN", "program": "dft", "energy_above_hull_meV_per_atom": 96, "magnetic_order": "none"}, "notes_on_the_results": {"notes": ["The free electrons' plasma energy is 5.98 eV (6.5 across c and 4.8 along c). The plasmon is given for light polarised across c, where the crystal conducts best. With the transitions between bands, the lowest plasmon lies at 8.09 eV, where that polarisation's ε₁ rises through zero and ε₂, with the free electrons' part, is 1.3. By axis, the lowest plasmons are: none under 8 eV across c and 7.59 eV along c.", "Up to 8 eV, the mean ε₂ of the transitions between bands has a local peak of 3.0 at 5.1 eV. For light polarised across c, the ε₂ of the transitions between bands is already over 1 at 0.3 eV, the lowest energy that is looked at, so no onset is given. A clear window, in which it stays under 1 just above the plasmon, is looked for only where the plasmon lies under 5 eV.", "At 633 nm, depending on the polarisation, it reflects 81% across c and 75% along c, a contrast of 6 points.", "Between 0.5 and 5 eV, a small sphere of it in water absorbs with its most prominent peak at 3.92 eV, where its cross-section for each volume is 227 μm² per μm³ and ε is −2.9 + 1.3i for the polarisation that absorbs most. The sphere's plasmon needs ε₁ near −3.5 and a small ε₂.", "From 7.60 eV to 8 eV, the highest that is looked at, ε₁ is negative for one polarisation and positive for another. But to count as hyperbolic it has to be larger in size than ε₂ in both, and no such range is 0.05 eV wide. Within that stretch it comes nearest at 7.72 eV, where ε is −0.19 + 1.4i across c and 0.13 + 1.3i along c."]}, "run_times": {"this_property": ["r²SCAN single point with independent-particle optics (8 atoms, 432 k-points, 115 bands, k·p interpolation between the k-points): 79 s on 4 vCPUs (AMD EPYC)."]}}